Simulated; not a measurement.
{"formula": "Cd4TeSe3", "space_group": "P-43m", "property": "point defect", "of": {"defect": "Co on Cd's site"}, "method": {"name": "HSE06 supercell at one k-point, with the atoms relaxed from where r²SCAN+rVV10 left them after a search in PBEsol, and corrected for its size", "program": "VASP 6.6.1, with our DFT code for the band gap and the permittivities, and pydefect 0.10.1 for the correction", "known_error": "Twelve levels of V to Ni in five semiconductors, none an oxide or halide, lay 0.2 eV too near the valence band on average and up to 0.75; those tests had no relaxation in the hybrid."}, "notes": ["Charges from +3 to −3 were calculated, in a supercell of 48 atoms whose images lie 10.7 Å apart. There, at one mean-value k-point, away from Γ, VASP relaxed 37 defect structures with PBEsol, and then, with r²SCAN+rVV10, the best at each charge that the defect held. A relaxation stops, often at its first step in the second functional, once it is predicted to gain under 4 meV more in the first or 8 meV in the second, and that gain is counted. One that runs out of steps may have up to 50 meV left. The size correction (after Kumagai and Oba) uses a static permittivity of 10.2.", "VASP then relaxed the perfect cell and six of the defect's structures in HSE06, on the same lattice but without dispersion forces. The perfect cell's atoms moved by up to 0.01 Å, which gained 0.00 eV, and the defect's structures were given the same moves beforehand. The valence-band top is the perfect cell's highest level, moved by r²SCAN's step from its k-point to the true top. The gap of 1.42 eV is HSE06's by our DFT code on r²SCAN's structure, plus the 0.02 eV by which relaxing widened it at the cell's k-point. These values leave out spin–orbit coupling, which narrows the ground state's gap by 0.16 eV.", "Where Co has a partly filled d or f shell, its levels are less sure, since its starting structures and spins are r²SCAN's, and a hybrid too can misplace such a shell.", "The remaining notes are on the crystal's structure and ground state.", "Without spin–orbit coupling, a narrow gap in r²SCAN+rVV10 of a compound of Sb, Te, Hg or Tl can be too wide as well as too narrow.", "With spin–orbit coupling a gap in r²SCAN+rVV10 is usually too narrow, so it needn't be nearer the real one than the gap without."], "caution": "Some of these results are doubtful; see the notes after them.", "structure": {"cell": {"a": 6.206}, "sites": [["Cd", "4e", 0.2589, 0.2589, 0.2589], ["Te", "1a", 0, 0, 0], ["Se", "3c", 0, 0.5, 0.5]], "relaxed_in": "r²SCAN+rVV10", "starting_structure": "an ordered model of a disordered alloy, made by putting other elements into a structure from the Materials Project or the Crystallography Open Database and relaxing it with the learned potential PET-OMat"}, "values": {"host_band_gap_eV": 1.42, "stable_charges": [0], "transition_levels": []}, "ground_state": {"method": "r²SCAN+rVV10", "program": "our DFT code", "energy_above_hull_meV_per_atom": 11, "magnetic_order": "none"}, "notes_on_the_results": {"notes": ["With r²SCAN+rVV10, VASP also ran the states that are stable or nearly so in a larger supercell, of 96 atoms whose images lie 15.2 Å apart, but at a charge of +1, a carrier that was held in the first cell didn't stay localised there. So they all keep the first cell's energies, of which that state's is less sure than usual.", "The defect is neutral at every Fermi level, with no level found in the gap. No positive state was found to be stable in the gap. No negative state was found to be stable in the gap.", "Counting from the valence-band top, the study from r²SCAN+rVV10's energies, in HSE06's gap of 1.40 eV on r²SCAN's structure, has no level in the gap.", "At a charge of 0, with three unpaired electrons and 94% of the atoms' spin on one Co, it has 3 Se at 2.47 Å and 1 Te at 2.63 Å, where Cd had 3 Se at 2.66 Å and 1 Te at 2.78 Å.", "In HSE06 some of the charge is in a band at a charge of +2, so that state is left out.", "The defect's own relaxation in HSE06 gained 0.05 eV at +3, 0.04 eV at +1, 0.03 eV at 0, 0.04 eV at −1 and 0.24 eV at −3.", "Places off the site weren't searched at a charge of +1, and so small an ion may lie lower at one. Only the nearest neighbours are listed, so longer bonds may be left out.", "Another form of this crystal is 3 meV per atom lower, so this one may be unstable to a distortion that this supercell can't hold."]}, "run_times": {"this_property": ["Our DFT code, r²SCAN single point, 2 runs (8 atoms): 8 s (54 k-points) and 12 s (256 k-points) on 4 vCPUs (AMD EPYC).", "Our DFT code, r²SCAN single point with band energies, 3 runs (8 atoms, 5×5×5 k-mesh): from 9 s (bands at 2 k-points) to 17 s (bands at 36 k-points) on 4 vCPUs (AMD EPYC), summing to 36 s.", "Our DFT code, HSE06 single point with band energies (8 atoms, 54 k-points, bands at 1 k-point): 26 s on 16 vCPUs (AMD EPYC).", "Our DFT code, r²SCAN DFPT Γ-point phonons, permittivity and Born charges with their ground state (8 atoms, 5×5×5 k-mesh, 7×7×7 k-mesh for the density and further k-points of its own for the field's response): 76 s on 16 vCPUs (AMD EPYC).", "pydefect, finite-size charge corrections, 49 runs: 2 to 4 s each on 4 vCPUs, summing to 1.9 min.", "Its runs, timed or not, include those on the perfect crystal, and the semilocal search for the defect's structures."]}}